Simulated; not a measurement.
{"formula": "TlCoTiS3", "space_group": "P2_1/m", "property": "orbital make-up of the electronic states", "method": {"name": "r²SCAN, with Löwdin's projections of the states", "program": "our DFT code", "known_error": "In our tests on 61 crystals, our DFT code and VASP agreed within 0.05 eV on a centre and 1 point on a share nine times in ten, but another choice of orbitals often changes a share by 10 to 60% of itself, and typically moves a centre by 0.1 eV, or by 0.3 for an early metal's d and 0.7 for a metal's p."}, "notes": ["Our DFT code projects the states on free atoms' orbitals, made orthogonal by Löwdin's method, and our own script averages over energy, so counts and shares are approximate.", "A shell's centre is the mean energy of the middle 80% of its filled states, over all its element's atoms, and its marks are the means around their 10% and 90% points. Its count includes its share of the bonds, so a formally empty shell has one too.", "Energies are from the valence-band top, and states are counted down to −12 eV, or −17 for Tl 6s, Tl 6p, Ti 3d and S 3p. A shell may have gaps between its marks, so its centre is a mean and needn't be a level. Weight in a distant band can pull a mark far out, and the centre too.", "The shares of the highest filled and the lowest empty state are means over any states that are degenerate with them. Those within 0.3 eV can differ, since a flatter band nearby can outweigh that state.", "The rest of the states lies in shells that aren't named, such as most elements' outer s, or in no orbital, as between the atoms. Most metals' empty p shells aren't projected on, so their neighbours' counts and shares take in part of that weight.", "These states are calculated without spin–orbit coupling, which would split Tl 6p.", "The remaining notes are on the crystal's structure and ground state.", "A non-collinear magnetic order, of which none was calculated, may be lower.", "r²SCAN's large moments can open a gap in a chalcogenide or pnictide of Fe, Co or Ni that is really a metal, as FeSe is, though a real gap may also be over twice as wide.", "r²SCAN can choose the wrong magnetic order, or give one to a crystal that really has none."], "caution": "The crystal's structure or ground state is in some doubt; see the notes after the results.", "values": {"filled_shells": {"Tl 6s": {"electrons_per_atom": 1.8, "centre_eV": -5.19, "lower_mark_eV": -7.0, "upper_mark_eV": -2.2}, "Tl 6p": {"electrons_per_atom": 0.9, "centre_eV": null, "lower_mark_eV": null, "upper_mark_eV": -1.6}, "Co 3d": {"electrons_per_atom": 7.6, "centre_eV": -2.5, "lower_mark_eV": -4.9, "upper_mark_eV": -0.7}, "Ti 3d": {"electrons_per_atom": 2.7, "centre_eV": -3.05, "lower_mark_eV": null, "upper_mark_eV": -0.7}, "S 3p": {"electrons_per_atom": 4.7, "centre_eV": -3.67, "lower_mark_eV": -5.8, "upper_mark_eV": -1.4}}, "shares_within_0.3_eV_of_the_valence_band_top_percent": {"Co 3d": 41, "S 3p": 28, "Ti 3d": 25, "Tl 6p": 2, "the rest": 4}, "shares_within_0.3_eV_of_the_conduction_band_bottom_percent": {"Ti 3d": 45, "Co 3d": 34, "S 3p": 10, "Tl 6p": 5, "the rest": 6}, "shares_of_the_highest_filled_state_percent": {"S 3p": 35, "Ti 3d": 31, "Co 3d": 30, "the rest": 3}, "shares_of_the_lowest_empty_state_percent": {"Ti 3d": 73, "Co 3d": 9, "S 3p": 8, "Tl 6p": 3, "the rest": 6}}, "structure": {"cell": {"a": 7.868, "b": 3.532, "c": 9.889, "beta": 115.16}, "sites": [["Tl", "2e", 0.2946, 0.25, 0.2811], ["Co", "2e", 0.0687, 0.25, 0.6134], ["Ti", "2e", 0.7016, 0.25, 0.1637], ["S", "2e", 0.0906, 0.25, 0.8457], ["S", "2e", 0.5427, 0.25, 0.882], ["S", "2e", 0.7684, 0.25, 0.4236]], "relaxed_in": "r²SCAN", "starting_structure": "a calculated one from the Alexandria database"}, "ground_state": {"method": "r²SCAN", "program": "our DFT code", "energy_above_hull_meV_per_atom": 0, "magnetic_order": "antiferromagnetic"}, "notes_on_the_results": {"notes": ["Part of Tl 6p lies far down, among the s bands, which pull its lower mark down to −13.6 eV, and can pull its centre too, which comes out at −5.74 eV, so neither is given as a value.", "Part of Ti 3d lies far down, among the s bands, which pull its lower mark down to −7.9 eV, so that isn't given as a value.", "The remaining notes are on the crystal's structure and ground state.", "The crystal's relaxation moved far from the starting structure."]}, "run_times": {"this_property": ["Our DFT code, r²SCAN single point with density of states (12 atoms, 128 k-points, 896-point k-mesh for the density of states, spin-polarised): 2.7 min on 16 vCPUs (Intel Xeon)."]}}